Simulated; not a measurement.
{"formula": "TlIn2AcBr6", "space_group": "R3", "property": "band gap", "method": {"name": "HSE06, without phonons or spin–orbit coupling, but for the values that name the coupling", "program": "dft", "known_error": "In our tests on ten halides of Tl or Pb, HSE06 without spin–orbit coupling missed the measured gap by 0.3 eV on average, either way."}, "notes": ["HSE06's band edges were sought on its k-mesh, at points where the ground state's bands lie at or near their edges, and where its own levels pointed to a narrower gap. So a place that symmetry doesn't fix is usually taken from those bands, and is only rough.", "The change that spin–orbit coupling makes to the gap is from HSE06 made self-consistent with it.", "In our tests on five halides of Tl or Pb, HSE06's gap with the coupling was 0.4 to 1.0 eV narrower than the measured one.", "Coordinates of k are in the reciprocal axes of the conventional cell."], "caution": "The crystal's structure or ground state is in some doubt; see the notes after the results.", "values": {"band_gap_eV": 3.44, "gap_type": "indirect", "valence_top_at": "zone-boundary point k = (0, 0, 1.5)", "conduction_bottom_at": "near k = (0.19, 0.46, 0.78)", "least_direct_gap_eV": 3.48, "least_direct_gap_at": "zone-boundary point k = (0, 0, 1.5)", "band_gap_with_spin_orbit_eV": 3.23, "least_direct_gap_with_spin_orbit_eV": 3.31}, "structure": {"cell": {"a": 8.539, "c": 17.104}, "sites": [["Tl", "3a", 0, 0, 0], ["In", "3a", 0, 0, 0.2595], ["In", "3a", 0, 0, 0.7815], ["Ac", "3a", 0, 0, 0.5321], ["Br", "9b", -0.0045, 0.2572, 0.6546], ["Br", "9b", 0.0322, 0.6233, 0.8042]], "relaxed_in": "r²SCAN+rVV10", "starting_structure": "a calculated one from the Alexandria database"}, "ground_state": {"method": "r²SCAN+rVV10", "program": "dft", "energy_above_hull_meV_per_atom": 104, "band_gap_eV": 2.99, "band_gap_with_spin_orbit_eV": 2.79, "magnetic_order": "none"}, "notes_on_the_results": {"notes": ["The remaining notes are on the crystal's structure and ground state.", "The crystal's relaxation moved far from the starting structure."]}, "run_times": {"this_property": ["HSE06 single point with band energies, 2 runs (10 atoms, bands at 4 k-points): 43 s (16 k-points) and 75 s (3×3×3 k-mesh) on 16 vCPUs (Intel Xeon).", "HSE06+SOC single point with band energies (10 atoms, 16 k-points, bands at 4 k-points): 8.0 min on 32 vCPUs (Intel Xeon).", "Together these used 4.8 vCPU-hours."]}}